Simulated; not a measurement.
{"formula": "BaHg4", "space_group": "I4/mmm", "property": "optical response and colour of a metal", "method": {"name": "r²SCAN", "program": "dft", "known_error": "In our tests on 21 metals, its reflectance near 633 nm missed the measured one by 4 percentage points in the median, but by 19 to 28 in copper, TiN and AuAl₂, and in an earlier test by 38 in VN."}, "notes": ["The spectrum is that of independent particles, without local fields or spin–orbit coupling. The free electrons' damping isn't calculated, but taken as 0.1 eV. The transitions between bands are smeared by 0.1 eV, and their lifetimes, which would smooth peaks and dips, are left out.", "A reflectance is a flat surface's at normal incidence, and the colour is that of its mirror reflection in daylight. They and ε are means over polarisations. The film is free-standing and has that mean ε, and the sunlight is AM1.5G. The sphere is far smaller than the wavelength, and a value for a range is a mean over photon energy. The dip is the lowest clear local minimum from 390 to 750 nm, and its place is only rough.", "The lowest plasmon is taken as the first energy at which ε₁ rises through zero with an ε₂ under 2, or under 5 if that zero is sharp. The strongest peak of energy loss can lie far higher."], "structure": {"cell": {"a": 7.18, "c": 5.575}, "sites": [["Ba", "2a", 0, 0, 0], ["Hg", "8j", 0.2002, 0.5, 0]], "relaxed_in": "r²SCAN", "starting_structure": "a calculated one from the Alexandria database"}, "values": {"unscreened_plasma_energy_of_free_electrons_eV": 4.05, "least_unscreened_plasma_energy_over_polarisations_eV": 3.67, "polarisation_of_plasmon_and_onset": "across c", "lowest_plasmon_eV": 6.63, "interband_onset_eV": null, "reflectance_percent": {"450 nm": 58, "550 nm": 63, "633 nm": 65, "650 nm": 65}, "permittivity_at_633_nm": {"ε1": -10, "ε2": 21}, "dip_in_reflectance": {"wavelength_nm": 440, "reflectance_percent": 58}, "interband_ε2": {"0.5 eV": 62, "0.75 eV": 27, "1 eV": 29, "1.25 eV": 32, "1.5 eV": 33, "2 eV": 20, "3 eV": 10, "5 eV": 2.4}, "plasmonic_quality_−ε1/ε2_at_633_nm": 0.49, "colour_CIELAB": {"L*": 84, "a*": 0, "b*": 4, "C*": 4}, "sunlight_absorbed_by_an_opaque_piece_percent": 36, "daylight_through_a_10_nm_film_percent": 25, "width_of_hyperbolic_range_eV": 0.0, "absorption_of_a_small_sphere_in_water_um2_per_um3": {"400 to 700 nm": 18, "700 to 1350 nm": 4.7}, "mean_interband_ε2_from_800_to_2500_nm": 33}, "ground_state": {"method": "r²SCAN", "program": "dft", "energy_above_hull_meV_per_atom": 0, "magnetic_order": "none"}, "notes_on_the_results": {"notes": ["The free electrons' plasma energy is 4.05 eV (4.2 across c and 3.7 along c). The plasmon is given for light polarised across c, where the crystal conducts best. That polarisation's ε₁ first rises through zero at 1.14 eV, but with an ε₂ of 37 that is too damped to count as a plasmon. The lowest zero that is sharp, or has little loss, is the plasmon at 6.63 eV. By axis, the lowest plasmons are: 6.63 eV (a zero at 1.14 eV is too damped) across c and 6.29 eV (a zero at 1.10 eV is too damped) along c.", "Up to 8 eV, the mean ε₂ of the transitions between bands has a local peak of 34 at 1.4 eV. For light polarised across c, the ε₂ of the transitions between bands is already over 1 at 0.3 eV, the lowest energy that is looked at, so no onset is given. A clear window, in which it stays under 1 just above the plasmon, is looked for only where the plasmon lies under 5 eV.", "At 633 nm, depending on the polarisation, it reflects 67% across c and 61% along c, a contrast of 6 points.", "The absorption of a small sphere of it in water has no strong, clear peak between 0.5 and 5 eV, but rises to 182 μm² per μm³ by 5 eV. The sphere's plasmon needs ε₁ near −3.5 and a small ε₂.", "From 1.25 eV to 1.64 eV, ε₁ is negative for one polarisation and positive for another, and that is the widest of several such stretches. But to count as hyperbolic it has to be larger in size than ε₂ in both, and no such range is 0.05 eV wide. Within that stretch it comes nearest at 1.48 eV, where ε is −10 + 38i across c and 6.8 + 25i along c.", "The remaining notes are on the crystal's structure and ground state.", "The crystal's relaxation began in space group I4/m with 5 atoms in the primitive cell, and ended within 0.03 Å of the higher symmetry of space group I4/mmm."]}, "run_times": {"this_property": ["r²SCAN single point with independent-particle optics (5 atoms, 500 k-points, 250-point k-mesh for the optics, 91 bands, k·p interpolation between the k-points): 47 s on 4 vCPUs (Intel Xeon)."]}}